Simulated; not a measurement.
{"material": "amorphous HfO₂", "defect": "Zr in place of Hf", "method": "These results are calculated by density functional theory, in the hybrid HSE06 unless a key names another functional. The film is modelled by 6 periodic cells, with no surface, which were chosen from 12 for a low energy and a wide gap. First the learned potential PET-MAD-S 1.6 quenched them from the melt at about 70 K/ps, with springs to keep hot anions from pairing. r²SCAN then aged each by keeping whichever of over 100 local disturbances lowered it, and r²SCAN+rVV10 relaxed it to zero stress. Plain r²SCAN then relaxed its atoms once more. Each site is a random Hf atom of a cell. The film only relaxes about the defect, and isn't melted or annealed with it, so an impurity that was there during growth may be bonded otherwise. Our plane-wave PAW DFT code relaxed each charge at fixed volume and spin, first in r²SCAN (500 eV) from distorted starts and from the neighbouring charges' structures, and then in HSE06 (450 eV) from the best of those, at Γ. Spin–orbit coupling and zero-point motion are left out. Charged cells have Kumagai and Oba's correction, and vertical levels that of Gake et al., both in our own code, with the film's dielectric constants from perturbation theory in r²SCAN, at Γ in one to three of its cells.", "known_error": "In our tests, mostly on vacancies, H and main-group guests in oxides and nitrides, a site's thermodynamic level in HSE06 moved by 0.05 eV in VASP at the same structures (root mean square), by 0.2 in a cell four times as large, and by 0.2 with 60% more starts, which moved a mean of six sites by 0.1. Most hardly moved, and a few by 1 eV or more. Those starts moved HSE06's vertical levels by 0.4 eV, and formation energies in both HSE06 and r²SCAN by 0.2, apart from two sites in Si₃N₄. Where we compared them, HSE06's gaps of such cells lay from about 1.5 eV under measured ones (SiO₂ and AlN) to about 1 over (Nb₂O₅), so whether a level near an edge is in a real film's gap isn't settled.", "check_against_measurements": "In HSE06, eleven vertical levels in amorphous oxides were 0.9 eV from measured absorption, photoemission and detrapping energies (root mean square), which misses our bar of 0.6, though an absorption also has the attraction that these leave out. The error in a change was 1.2 eV, against 2.1 for predicting none. HSE06's thermodynamic levels in two silicate glasses failed against redox potentials in melts: under 80% of pairs were in order, and changes were worse than predicting none. A melt compensates each charge and these cells don't, and the errors follow the defect's charge, by about 1 eV for each unit.", "definitions": "A level is the Fermi level at which two relaxed charges are equal in energy, whatever barrier lies between them. A vertical level keeps the atoms of its first charge, and has no attraction between electron and hole. Each method's edges are its own highest filled and lowest empty levels of the same cell with nothing added. They can be tail states, and they and the film's own traps can lie on the miscoordinated atoms that a fast quench leaves. U is the level at which a charge gains an electron less that at which it loses one. It is given only at sites where every carrier is on or beside the defect, and the spin on the Zr changes in both steps with no bond between anions made or broken, so its mean needn't be the difference of the mean levels. A carrier counts as spread if under about half of it lies in a sphere of 15 atoms' volume. So small a cell can't hold a shallow, hydrogen-like state. A state with no unpaired electron is spin-restricted. Each method has its own state of each charge, which is the lowest that it found, except that one with a spread carrier has to be 0.7 eV lower to count, and one with a carrier trapped elsewhere 0.5 eV. Charges that weren't tried can be lower, as the film itself can trap further carriers. A bond is any contact within 0.45 Å of the covalent radii's sum that no third atom bridges at over 80°. Formation energies have the Fermi level at the method's own valence edge, and exchange atoms with ω-Zr and hcp Hf. They leave out what the glass itself gained, where undoing the defect shows a gain. If the Zr held all the change, its formal valence would be the charge plus 4. An atom's spin or share is that in its Voronoi cell.", "charges_tried": ["+1", "0", "−1"], "site": "1 of 6", "place_angstrom": [9.15, 10.54, 5.29], "bonds_of_the_Hf_that_was_there_in_r2scan": "O at 1.93, O at 2.08, O at 2.08, O at 2.10, O at 2.12, O at 2.20 Å", "the_host_cells_atoms_by_number_of_bonds_in_r2scan": {"Hf": {"6": 14, "7": 14, "8": 8}, "O": {"2": 1, "3": 41, "4": 29, "5": 1}}, "structure_before_relaxing_made_from_the_r2scan_host": {"lattice_angstrom": [[10.566, 0.143, -0.157], [0.142, 10.863, -0.103], [-0.16, -0.101, 11.085]], "positions_angstrom": {"Hf1": [2.83, 9.88, 4.2], "Hf2": [1.1, 7.46, 5.82], "Hf3": [1.39, 3.92, 6.67], "Hf4": [3.85, 0.9, 6.82], "Hf5": [7.63, 8.93, 0.02], "Hf6": [0.51, 0.97, 2.54], "Hf7": [5.43, 5.91, 0.82], "Hf8": [6.88, 2.79, 9.57], "Hf9": [0.2, 3.37, 9.79], "Hf10": [7.76, 5.95, 9.0], "Hf11": [4.7, 8.28, 9.58], "Hf12": [6.27, 1.46, 5.02], "Hf13": [2.4, 4.17, 1.29], "Hf14": [4.3, 10.54, 1.34], "Hf15": [9.91, 8.02, 3.05], "Hf16": [3.37, 2.3, 9.87], "Hf17": [4.66, 7.24, 6.59], "Hf18": [7.89, 0.35, 2.36], "Hf19": [9.37, 0.56, 10.02], "Hf20": [6.86, 10.21, 8.13], "Hf21": [10.09, 8.23, 8.78], "Hf22": [8.76, 3.55, 6.16], "Hf23": [6.33, 8.5, 3.11], "Hf24": [0.06, 4.59, 3.46], "Hf25": [2.98, 2.38, 4.25], "Hf26": [1.3, 10.69, 7.79], "Hf27": [5.25, 2.62, 1.64], "Hf28": [8.43, 3.65, 1.19], "Hf29": [0.07, 6.25, 0.44], "Hf30": [7.87, 7.48, 5.91], "Hf31": [2.57, 5.91, 9.0], "Hf32": [5.49, 4.24, 6.86], "Hf33": [1.37, 9.25, 11.39], "Hf34": [6.95, 5.21, 3.91], "Hf35": [3.57, 5.76, 3.68], "O36": [3.37, 9.23, 10.92], "O37": [9.57, 8.49, 5.09], "O38": [4.22, 0.54, 4.81], "O39": [8.63, 4.25, 3.15], "O40": [2.27, 2.12, 6.36], "O41": [9.65, 5.28, 9.69], "O42": [1.65, 5.54, 2.61], "O43": [7.63, 1.1, 8.89], "O44": [7.4, 4.0, 7.93], "O45": [3.64, 5.94, 1.58], "O46": [0.39, 12.24, 8.94], "O47": [6.81, 3.52, 5.24], "O48": [5.11, 5.43, 5.17], "O49": [10.19, 3.73, 7.6], "O50": [8.99, 2.66, 10.37], "O51": [10.46, 3.65, 5.08], "O52": [4.62, 2.68, 5.79], "O53": [3.1, 7.26, 5.18], "O54": [4.35, 1.15, 11.2], "O55": [5.33, 8.9, 7.7], "O56": [0.48, 11.11, 0.58], "O57": [2.15, -0.59, 2.12], "O58": [1.9, 2.61, -0.04], "O59": [2.14, 3.74, 8.69], "O60": [1.23, 8.68, 4.12], "O61": [7.28, 10.46, 4.15], "O62": [7.04, 4.73, 10.56], "O63": [3.84, 1.41, 2.5], "O64": [6.16, 7.8, 1.01], "O65": [2.97, 0.69, 8.67], "O66": [1.38, 2.88, 2.81], "O67": [6.01, 9.84, 10.01], "O68": [10.43, 4.32, 0.96], "O69": [8.49, 10.78, 0.35], "O70": [8.93, 7.05, 7.67], "O71": [0.64, 8.7, 7.35], "O72": [0.51, 8.13, 1.46], "O73": [8.61, 9.6, 9.19], "O74": [5.5, 6.5, 3.01], "O75": [8.98, 7.48, 10.52], "O76": [10.68, 6.4, 4.44], "O77": [6.57, 1.85, 3.04], "O78": [4.28, 3.85, 0.23], "O79": [2.4, 4.37, 4.91], "O80": [1.57, 5.08, 10.73], "O81": [3.95, 5.31, 7.51], "O82": [3.97, 3.81, 2.96], "O83": [7.83, 7.12, 3.82], "O84": [8.25, 5.44, 5.61], "O85": [5.99, 8.08, 5.23], "O86": [9.84, 10.76, 3.3], "O87": [0.06, 11.17, 6.43], "O88": [6.11, -0.6, 1.78], "O89": [9.62, 6.34, 2.04], "O90": [6.39, 6.3, 7.3], "O91": [4.21, 6.37, 10.19], "O92": [3.28, 7.69, 8.19], "O93": [6.61, 7.43, 9.67], "O94": [6.91, 2.36, 0.45], "O95": [5.85, 0.65, 6.95], "O96": [9.22, 1.97, 2.02], "O97": [1.09, 7.4, 10.07], "O98": [8.2, 1.56, 5.74], "O99": [6.47, 4.42, 1.95], "O100": [8.0, 9.49, 6.66], "O101": [0.52, 9.84, 9.56], "O102": [8.29, 8.94, 2.13], "O103": [1.32, 5.94, 7.26], "O104": [1.69, 0.76, 4.18], "O105": [2.78, 10.13, 6.31], "O106": [4.37, 9.18, 3.05], "O107": [5.03, 2.86, 8.65], "Zr108": [9.15, 10.54, 5.29]}}, "gap_in_hse06_ev": 5.63, "gap_in_r2scan_ev": 4.49, "levels": [{"charges": "+1/0", "above_valence_edge_in_hse06_ev": 1.1, "below_conduction_edge_in_hse06_ev": 4.53, "above_valence_edge_in_r2scan_ev": 0.45, "notes_on_hse06": ["Here a carrier lies mainly on the film's atoms beyond the defect's first neighbours at charge +1, in a trap that the film has anyway or that the defect made."]}, {"charges": "0/−1", "above_valence_edge_in_hse06_ev": 5.09, "below_conduction_edge_in_hse06_ev": 0.55, "above_valence_edge_in_r2scan_ev": 4.22, "notes_on_hse06": ["Here a carrier lies mainly on the film's atoms beyond the defect's first neighbours at charge −1, in a trap that the film has anyway or that the defect made."]}], "states_in_hse06": [{"charge": "+1", "unpaired_electrons": 1, "carriers": "some trapped elsewhere in the film", "lowest_of_the_charges_tried_at_fermi_levels": "below 1.10 eV", "formation_energy_in_r2scan_ev": -0.22, "correction_included_in_hse06_ev": -0.02, "bonds_of_the_added_Zr": "O at 1.92, O at 2.09, O at 2.09, O at 2.12, O at 2.13, O at 2.24 Å", "atoms_with_most_spin": [{"atom": "O45", "spin": 0.52, "from_the_added_atom_angstrom": 7.7, "bonds": "Hf at 2.06, Hf at 2.10, Hf at 2.67 Å"}, {"atom": "O74", "spin": 0.43, "from_the_added_atom_angstrom": 5.9, "bonds": "Hf at 2.08, Hf at 2.19, Hf at 2.20 Å"}], "other_minima": [{"uncorrected_energy_over_this_in_hse06_ev": 0.73, "unpaired_electrons": 1, "carriers": "on or beside the defect"}], "unpaired_electrons_tried_in_either_method": [1], "starts": {"HSE06": 3, "r²SCAN": 8}, "largest_force_ev_per_angstrom": 0.032, "relaxed_positions_of_atoms_that_moved_over_0.15_angstrom": {"Hf7": [5.61, 5.94, 0.51], "O45": [3.98, 6.18, 1.73], "O64": [6.32, 7.69, 1.2], "O74": [5.39, 6.56, 3.2], "O91": [4.05, 6.4, 10.24], "O93": [6.42, 7.18, 9.9]}}, {"charge": "0", "unpaired_electrons": 0, "lowest_of_the_charges_tried_at_fermi_levels": "above 1.10 eV and below 5.09 eV", "formation_energy_in_r2scan_ev": 0.23, "bonds_of_the_added_Zr": "O at 1.92, O at 2.09, O at 2.09, O at 2.10, O at 2.13, O at 2.21 Å", "unpaired_electrons_tried_in_either_method": [0], "starts": {"HSE06": 1, "r²SCAN": 7}, "largest_force_ev_per_angstrom": 0.032}, {"charge": "−1", "unpaired_electrons": 1, "carriers": "some trapped elsewhere in the film", "lowest_of_the_charges_tried_at_fermi_levels": "above 5.09 eV", "formation_energy_in_r2scan_ev": 4.45, "correction_included_in_hse06_ev": 0.17, "bonds_of_the_added_Zr": "O at 1.93, O at 2.08, O at 2.08, O at 2.12, O at 2.14, O at 2.21 Å", "atoms_with_most_spin": [{"atom": "Hf25", "spin": 0.26, "from_the_added_atom_angstrom": 5.6, "bonds": "O at 2.13, O at 2.16, O at 2.18, O at 2.20, O at 2.25, O at 2.25, O at 2.32, O at 2.33 Å"}, {"atom": "Hf12", "spin": 0.2, "from_the_added_atom_angstrom": 3.4, "bonds": "O at 2.05, O at 2.13, O at 2.15, O at 2.18, O at 2.20, O at 2.22, O at 2.26 Å"}], "other_minima": [{"uncorrected_energy_over_this_in_hse06_ev": 0.46, "unpaired_electrons": 1}], "unpaired_electrons_tried_in_either_method": [1], "starts": {"HSE06": 2, "r²SCAN": 7}, "largest_force_ev_per_angstrom": 0.018}]}